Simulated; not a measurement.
{"material": "amorphous Zn₀.₆Ti₀.₄O₁.₀₂N₀.₂₅ on 4H-SiC", "family": "amorphous insulators on GaN and silicon carbide", "design": {"channel": "4H-SiC", "host": "Zn", "guest": "Ti", "share": 0.4, "nitrogen": 0.2}, "what": "one periodic stack of partly crystallised Zn₀.₆Ti₀.₄O₁.₀₂N₀.₂₅ and 4H-SiC(0001), with two interfaces", "formula": "Ti20Zn30C120H24N14O61Si120", "method": "Quenched from the melt with the learned potential PET-MAD, and partly relaxed in r²SCAN with the channel's inner planes held. The barriers use this stack's line-up, HSE06 edges for the channel, and dielectric-dependent PBE0 edges for the vibrating glass. The channel is two mirrored halves, whose backs are capped with hydrogen and face each other across a gap.", "check_against_measurements": {"summary": "Barriers for holes were compared with 18 photoemission values from three groups, mostly of simple oxides on GaN. A change of insulator within one group's values was 0.63 eV off, against 1.03 eV for predicting no change, but among the metal oxides alone it was hardly better than predicting no change. Barriers for electrons failed the same check (1.6 eV off, no better than no change), and oxynitrides, the interface's own dipole and the other properties are unchecked.", "properties": {"barrier for holes": {"bar": "missed, with an error in a change of 0.63 eV, where 0.5 was allowed and predicting no change gives 1.03", "least_change_taken_as_resolved": "0.65 eV"}}, "failed": {"barrier for electrons": "an error in a change of 1.63 eV, against a bar of 0.50 and 1.60 for predicting no change"}}, "known_limit": "Against 12 measured cases on GaN and SiC, ten of this method's conduction edges were within about 0.8 eV, as often high as low. MgO's was about 3 eV too low, and that of an oxide of Al and Ti 1.5 eV too high. So a change in the barrier for electrons between insulators was no better than predicting none.", "caveats": ["By our own rule, a cell is partly crystallised if its cations' strongest Bragg peak is over half a perfect crystal's. Glassy ones have 0.15 to 0.4 of it, and some lie between.", "The hybrid's gaps of these glasses can miss those of real films by about 2 eV either way. Silica's is 9.9 eV against a measured 8.9 (Afanas'ev and Stesmans, 2000), and MgO's barriers on GaN are 2.3 eV for holes and 0.1 for electrons, against a measured 1.2 and 2.8 (Supardan and colleagues, 2019)."], "quench_ps": 14.4, "partly_crystallised": true, "strongest_bragg_peak_of_the_cations": 0.611, "barriers_ev": {"electrons": -0.462, "holes": 1.312}, "r2scan_gap_at_one_k_point_ev": 1.774, "largest_force_left_ev_angstrom": 0.191, "structure_from_learned_potential": {"lattice_angstrom": [[9.228, 5.328, 0.0], [-9.228, 5.328, 0.0], [0.0, 0.0, 45.409]], "sites_fractional": [["Si", 0.0078, 0.5042, 0.6032], ["Si", 0.1687, 0.8372, 0.6044], ["Si", 0.9993, 0.0033, 0.6057], ["Si", 0.1705, 0.3375, 0.6043], ["Si", 0.3417, 0.6739, 0.6056], ["Si", 0.3344, 0.1688, 0.6037], ["Si", 0.5021, 0.4989, 0.6025], ["Si", 0.6705, 0.8383, 0.6018], ["Si", 0.5065, 0.0087, 0.604], ["Si", 0.6672, 0.3354, 0.6036], ["Si", 0.8385, 0.6687, 0.6037], ["Si", 0.8359, 0.1735, 0.6028], ["C", 0.173, 0.6717, 0.5904], ["C", 0.3358, 0.0024, 0.5905], ["C", 0.1668, 0.1686, 0.5905], ["C", 0.3373, 0.5043, 0.5905], ["C", 0.5035, 0.8389, 0.5899], ["C", 0.5015, 0.3343, 0.5889], ["C", 0.6704, 0.6681, 0.5901], ["C", 0.8364, 0.0056, 0.5897], ["C", 0.6702, 0.1722, 0.589], ["C", 0.8377, 0.5026, 0.5903], ["C", 0.0015, 0.8369, 0.5905], ["C", 0.0046, 0.3371, 0.5896], ["Si", 0.1681, 0.6677, 0.5485], ["Si", 0.3336, 0.0001, 0.5485], ["Si", 0.1663, 0.1668, 0.5486], ["Si", 0.3337, 0.5007, 0.5485], ["Si", 0.5, 0.8342, 0.5483], ["Si", 0.5, 0.3332, 0.5478], ["Si", 0.6674, 0.6666, 0.548], ["Si", 0.8342, 0.0013, 0.5481], ["Si", 0.667, 0.1674, 0.5478], ["Si", 0.834, 0.5005, 0.5483], ["Si", 0.0003, 0.8341, 0.5485], ["Si", 0.0009, 0.3338, 0.548], ["C", 0.1667, 0.5, 0.5343], ["C", 0.3333, 0.8333, 0.5343], ["C", 0.1667, 1.0, 0.5343], ["C", 0.3333, 0.3333, 0.5343], ["C", 0.5, 0.6667, 0.5343], ["C", 0.5, 0.1667, 0.5343], ["C", 0.6667, 0.5, 0.5343], ["C", 0.8333, 0.8333, 0.5343], ["C", 0.6667, 1.0, 0.5343], ["C", 0.8333, 0.3333, 0.5343], ["C", 0.0, 0.6667, 0.5343], ["C", 0.0, 0.1667, 0.5343], ["Si", 0.1667, 0.5, 0.4926], ["Si", 0.3333, 0.8333, 0.4926], ["Si", 0.1667, 1.0, 0.4926], ["Si", 0.3333, 0.3333, 0.4926], ["Si", 0.5, 0.6667, 0.4926], ["Si", 0.5, 0.1667, 0.4926], ["Si", 0.6667, 0.5, 0.4926], ["Si", 0.8333, 0.8333, 0.4926], ["Si", 0.6667, 1.0, 0.4926], ["Si", 0.8333, 0.3333, 0.4926], ["Si", 0.0, 0.6667, 0.4926], ["Si", 0.0, 0.1667, 0.4926], ["C", 0.1667, 0.6667, 0.4787], ["C", 0.3333, 0.0, 0.4787], ["C", 0.1667, 0.1667, 0.4787], ["C", 0.3333, 0.5, 0.4787], ["C", 0.5, 0.8333, 0.4787], ["C", 0.5, 0.3333, 0.4787], ["C", 0.6667, 0.6667, 0.4787], ["C", 0.8333, 0.0, 0.4787], ["C", 0.6667, 0.1667, 0.4787], ["C", 0.8333, 0.5, 0.4787], ["C", 0.0, 0.8333, 0.4787], ["C", 0.0, 0.3333, 0.4787], ["Si", 0.1667, 0.6667, 0.4371], ["Si", 0.3333, 0.0, 0.4371], ["Si", 0.1667, 0.1667, 0.4371], ["Si", 0.3333, 0.5, 0.4371], ["Si", 0.5, 0.8333, 0.4371], ["Si", 0.5, 0.3333, 0.4371], ["Si", 0.6667, 0.6667, 0.4371], ["Si", 0.8333, 0.0, 0.4371], ["Si", 0.6667, 0.1667, 0.4371], ["Si", 0.8333, 0.5, 0.4371], ["Si", 0.0, 0.8333, 0.4371], ["Si", 0.0, 0.3333, 0.4371], ["C", 1.0, 0.5, 0.4234], ["C", 0.1667, 0.8333, 0.4234], ["C", 0.0, 0.0, 0.4234], ["C", 0.1667, 0.3333, 0.4234], ["C", 0.3333, 0.6667, 0.4234], ["C", 0.3333, 0.1667, 0.4234], ["C", 0.5, 0.5, 0.4234], ["C", 0.6667, 0.8333, 0.4234], ["C", 0.5, 1.0, 0.4234], ["C", 0.6667, 0.3333, 0.4234], ["C", 0.8333, 0.6667, 0.4234], ["C", 0.8333, 0.1667, 0.4234], ["Si", 1.0, 0.5, 0.3817], ["Si", 0.1667, 0.8333, 0.3817], ["Si", 0.0, 0.0, 0.3817], ["Si", 0.1667, 0.3333, 0.3817], ["Si", 0.3333, 0.6667, 0.3817], ["Si", 0.3333, 0.1667, 0.3817], ["Si", 0.5, 0.5, 0.3817], ["Si", 0.6667, 0.8333, 0.3817], ["Si", 0.5, 1.0, 0.3817], ["Si", 0.6667, 0.3333, 0.3817], ["Si", 0.8333, 0.6667, 0.3817], ["Si", 0.8333, 0.1667, 0.3817], ["C", 0.1667, 0.6667, 0.3678], ["C", 0.3333, 0.0, 0.3678], ["C", 0.1667, 0.1667, 0.3678], ["C", 0.3333, 0.5, 0.3678], ["C", 0.5, 0.8333, 0.3678], ["C", 0.5, 0.3333, 0.3678], ["C", 0.6667, 0.6667, 0.3678], ["C", 0.8333, 0.0, 0.3678], ["C", 0.6667, 0.1667, 0.3678], ["C", 0.8333, 0.5, 0.3678], ["C", 0.0, 0.8333, 0.3678], ["C", 0.0, 0.3333, 0.3678], ["H", 0.1667, 0.6667, 0.3442], ["H", 0.3333, 0.0, 0.3442], ["H", 0.1667, 0.1667, 0.3442], ["H", 0.3333, 0.5, 0.3442], ["H", 0.5, 0.8333, 0.3442], ["H", 0.5, 0.3333, 0.3442], ["H", 0.6667, 0.6667, 0.3442], ["H", 0.8333, 0.0, 0.3442], ["H", 0.6667, 0.1667, 0.3442], ["H", 0.8333, 0.5, 0.3442], ["H", 0.0, 0.8333, 0.3442], ["H", 0.0, 0.3333, 0.3442], ["Si", 0.9964, 0.5037, 0.9991], ["Si", 0.1661, 0.8367, 0.0009], ["Si", 0.0014, 0.002, 0.0006], ["Si", 0.1647, 0.3338, 0.9994], ["Si", 0.3286, 0.6634, 0.9991], ["Si", 0.3345, 0.1667, 0.0004], ["Si", 0.4966, 0.5007, 0.9995], ["Si", 0.667, 0.8349, 0.0], ["Si", 0.5026, 0.0014, 0.9999], ["Si", 0.6642, 0.3324, 0.0001], ["Si", 0.832, 0.668, 0.9989], ["Si", 0.8339, 0.167, 0.9997], ["C", 0.1653, 0.6682, 0.0134], ["C", 0.3355, 0.0008, 0.014], ["C", 0.1674, 0.1688, 0.0138], ["C", 0.3301, 0.4989, 0.0139], ["C", 0.4981, 0.832, 0.0129], ["C", 0.4991, 0.3352, 0.0139], ["C", 0.6651, 0.6672, 0.013], ["C", 0.8335, 0.0006, 0.0139], ["C", 0.6681, 0.1673, 0.014], ["C", 0.8303, 0.5009, 0.0133], ["C", 0.9983, 0.8341, 0.0142], ["C", 0.9992, 0.3358, 0.0129], ["Si", 0.1665, 0.6668, 0.0552], ["Si", 0.334, 0.0001, 0.0555], ["Si", 0.167, 0.1674, 0.0554], ["Si", 0.3325, 0.4995, 0.0553], ["Si", 0.4994, 0.8329, 0.055], ["Si", 0.4999, 0.3339, 0.0553], ["Si", 0.6665, 0.6667, 0.055], ["Si", 0.8333, 0.9999, 0.0555], ["Si", 0.667, 0.1668, 0.0554], ["Si", 0.8328, 0.5003, 0.0551], ["Si", 0.9994, 0.8333, 0.0555], ["Si", 1.0, 0.3339, 0.055], ["C", 0.1667, 0.5, 0.0692], ["C", 0.3333, 0.8333, 0.0692], ["C", 0.1667, 1.0, 0.0692], ["C", 0.3333, 0.3333, 0.0692], ["C", 0.5, 0.6667, 0.0692], ["C", 0.5, 0.1667, 0.0692], ["C", 0.6667, 0.5, 0.0692], ["C", 0.8333, 0.8333, 0.0692], ["C", 0.6667, 1.0, 0.0692], ["C", 0.8333, 0.3333, 0.0692], ["C", 0.0, 0.6667, 0.0692], ["C", 0.0, 0.1667, 0.0692], ["Si", 0.1667, 0.5, 0.1109], ["Si", 0.3333, 0.8333, 0.1109], ["Si", 0.1667, 1.0, 0.1109], ["Si", 0.3333, 0.3333, 0.1109], ["Si", 0.5, 0.6667, 0.1109], ["Si", 0.5, 0.1667, 0.1109], ["Si", 0.6667, 0.5, 0.1109], ["Si", 0.8333, 0.8333, 0.1109], ["Si", 0.6667, 1.0, 0.1109], ["Si", 0.8333, 0.3333, 0.1109], ["Si", 0.0, 0.6667, 0.1109], ["Si", 0.0, 0.1667, 0.1109], ["C", 0.1667, 0.6667, 0.1248], ["C", 0.3333, 0.0, 0.1248], ["C", 0.1667, 0.1667, 0.1248], ["C", 0.3333, 0.5, 0.1248], ["C", 0.5, 0.8333, 0.1248], ["C", 0.5, 0.3333, 0.1248], ["C", 0.6667, 0.6667, 0.1248], ["C", 0.8333, 0.0, 0.1248], ["C", 0.6667, 0.1667, 0.1248], ["C", 0.8333, 0.5, 0.1248], ["C", 0.0, 0.8333, 0.1248], ["C", 0.0, 0.3333, 0.1248], ["Si", 0.1667, 0.6667, 0.1664], ["Si", 0.3333, 0.0, 0.1664], ["Si", 0.1667, 0.1667, 0.1664], ["Si", 0.3333, 0.5, 0.1664], ["Si", 0.5, 0.8333, 0.1664], ["Si", 0.5, 0.3333, 0.1664], ["Si", 0.6667, 0.6667, 0.1664], ["Si", 0.8333, 0.0, 0.1664], ["Si", 0.6667, 0.1667, 0.1664], ["Si", 0.8333, 0.5, 0.1664], ["Si", 0.0, 0.8333, 0.1664], ["Si", 0.0, 0.3333, 0.1664], ["C", 1.0, 0.5, 0.1801], ["C", 0.1667, 0.8333, 0.1801], ["C", 0.0, 0.0, 0.1801], ["C", 0.1667, 0.3333, 0.1801], ["C", 0.3333, 0.6667, 0.1801], ["C", 0.3333, 0.1667, 0.1801], ["C", 0.5, 0.5, 0.1801], ["C", 0.6667, 0.8333, 0.1801], ["C", 0.5, 1.0, 0.1801], ["C", 0.6667, 0.3333, 0.1801], ["C", 0.8333, 0.6667, 0.1801], ["C", 0.8333, 0.1667, 0.1801], ["Si", 1.0, 0.5, 0.2218], ["Si", 0.1667, 0.8333, 0.2218], ["Si", 0.0, 0.0, 0.2218], ["Si", 0.1667, 0.3333, 0.2218], ["Si", 0.3333, 0.6667, 0.2218], ["Si", 0.3333, 0.1667, 0.2218], ["Si", 0.5, 0.5, 0.2218], ["Si", 0.6667, 0.8333, 0.2218], ["Si", 0.5, 1.0, 0.2218], ["Si", 0.6667, 0.3333, 0.2218], ["Si", 0.8333, 0.6667, 0.2218], ["Si", 0.8333, 0.1667, 0.2218], ["C", 0.1667, 0.6667, 0.2357], ["C", 0.3333, 0.0, 0.2357], ["C", 0.1667, 0.1667, 0.2357], ["C", 0.3333, 0.5, 0.2357], ["C", 0.5, 0.8333, 0.2357], ["C", 0.5, 0.3333, 0.2357], ["C", 0.6667, 0.6667, 0.2357], ["C", 0.8333, 0.0, 0.2357], ["C", 0.6667, 0.1667, 0.2357], ["C", 0.8333, 0.5, 0.2357], ["C", 0.0, 0.8333, 0.2357], ["C", 0.0, 0.3333, 0.2357], ["H", 0.1667, 0.6667, 0.2592], ["H", 0.3333, 0.0, 0.2592], ["H", 0.1667, 0.1667, 0.2592], ["H", 0.3333, 0.5, 0.2592], ["H", 0.5, 0.8333, 0.2592], ["H", 0.5, 0.3333, 0.2592], ["H", 0.6667, 0.6667, 0.2592], ["H", 0.8333, 0.0, 0.2592], ["H", 0.6667, 0.1667, 0.2592], ["H", 0.8333, 0.5, 0.2592], ["H", 0.0, 0.8333, 0.2592], ["H", 0.0, 0.3333, 0.2592], ["O", 0.0159, 0.5064, 0.6396], ["O", 0.0938, 0.6813, 0.6962], ["O", 0.6023, 0.6302, 0.8495], ["O", 0.9938, 0.1395, 0.8686], ["N", 0.0069, 0.8564, 0.9139], ["Ti", 0.4842, 0.3131, 0.6623], ["O", 0.0326, 0.4776, 0.7603], ["O", 0.376, 0.3612, 0.6913], ["O", 0.4745, 0.4307, 0.8041], ["O", 0.9885, 0.3302, 0.9147], ["O", 0.5211, 0.0137, 0.9636], ["Ti", 0.3191, 0.0145, 0.835], ["N", 0.9897, 0.0014, 0.6438], ["O", 0.8288, 0.0093, 0.919], ["Ti", 0.5811, 0.4678, 0.8855], ["O", 0.6071, 0.6404, 0.9062], ["Zn", 0.8973, 0.2924, 0.774], ["Ti", 0.4083, 0.3665, 0.768], ["Zn", 0.3387, 0.3254, 0.9436], ["O", 0.8603, 0.6957, 0.794], ["Ti", 0.1446, 0.8454, 0.7173], ["O", 0.2044, 0.4953, 0.7023], ["O", 0.0628, 0.5473, 0.8251], ["O", 0.7644, 0.3665, 0.8003], ["N", 0.7227, 0.1197, 0.7622], ["O", 0.6461, 0.3141, 0.9644], ["O", 0.9936, 0.5171, 0.9635], ["O", 0.8394, 0.663, 0.6419], ["Ti", 0.8892, 0.7698, 0.756], ["Zn", 0.5182, 0.8509, 0.6623], ["O", 0.7186, 0.8925, 0.8098], ["N", 0.4998, 0.831, 0.9134], ["Zn", 0.2139, 0.4923, 0.775], ["Ti", 0.4015, 0.512, 0.8316], ["O", 0.9367, 0.1571, 0.805], ["Zn", 0.1313, 0.1767, 0.7963], ["Zn", 0.0217, 0.4897, 0.7168], ["O", 0.3315, 0.0016, 0.9182], ["O", 0.8888, 0.8867, 0.852], ["Ti", 0.832, 0.0381, 0.8444], ["O", 0.4733, 0.2439, 0.7547], ["O", 0.508, 0.4936, 0.6395], ["N", 0.656, 0.8322, 0.7505], ["Zn", 0.0137, 0.0363, 0.7188], ["Zn", 0.2123, 0.2417, 0.8661], ["O", 0.8364, 0.6758, 0.9629], ["O", 0.2314, 0.0715, 0.8036], ["O", 0.3134, 0.8802, 0.8087], ["Zn", 0.7661, 0.731, 0.8251], ["Zn", 0.2495, 0.9408, 0.7753], ["Zn", 0.664, 0.0025, 0.7265], ["Ti", 0.6494, 0.9957, 0.9339], ["Ti", 0.5539, 0.7465, 0.8787], ["Ti", 0.3204, 0.8338, 0.9017], ["O", 0.2025, 0.3491, 0.8305], ["Zn", 0.0088, 0.3175, 0.6672], ["O", 0.1595, 0.6737, 0.9139], ["O", 0.8383, 0.1568, 0.9636], ["O", 0.4837, 0.5026, 0.9635], ["Ti", 0.6042, 0.6631, 0.7272], ["O", 0.2074, 0.0276, 0.6999], ["N", 0.3599, 0.6199, 0.8026], ["Ti", 0.6977, 0.3005, 0.8393], ["O", 0.3042, 0.8652, 0.8633], ["O", 0.5285, 0.0258, 0.6397], ["Ti", 0.1695, 0.997, 0.9383], ["N", 0.3536, 0.683, 0.6439], ["O", 0.0104, 0.011, 0.9644], ["N", 0.7226, 0.4185, 0.8718], ["Ti", 0.7962, 0.9981, 0.7767], ["Zn", 0.4967, 0.6732, 0.9419], ["Zn", 0.3981, 0.1219, 0.7193], ["O", 0.6749, 0.8366, 0.6379], ["O", 0.1567, 0.8304, 0.6405], ["Zn", 0.814, 0.3148, 0.8946], ["O", 0.5092, 0.1575, 0.8353], ["Zn", 0.8319, 0.0115, 0.6628], ["O", 0.3264, 0.9297, 0.7373], ["O", 0.1589, 0.8504, 0.965], ["O", 0.9518, 0.834, 0.7099], ["Zn", 0.9453, 0.5686, 0.7966], ["O", 0.441, 0.5198, 0.7434], ["N", 0.0603, 0.2026, 0.697], ["O", 0.6494, 0.1507, 0.9158], ["O", 0.1426, 0.1526, 0.9163], ["O", 0.1962, 0.0456, 0.8629], ["N", 0.3375, 0.1584, 0.9628], ["Zn", 0.1679, 0.1544, 0.6636], ["Zn", 0.6213, 0.223, 0.7716], ["Zn", 0.8372, 0.833, 0.9392], ["O", 0.5442, 0.2093, 0.6905], ["Zn", 0.0079, 0.8487, 0.6629], ["O", 0.5685, 0.6798, 0.6893], ["Ti", 0.9862, 0.1805, 0.934], ["O", 0.5013, 0.3298, 0.9159], ["N", 0.6602, 0.3339, 0.6415], ["Zn", 0.1409, 0.5125, 0.9392], ["Zn", 0.5207, 0.7543, 0.7825], ["O", 0.4084, 0.3871, 0.8668], ["O", 0.8616, 0.3537, 0.6888], ["Zn", 0.0032, 0.6846, 0.9387], ["O", 0.666, 0.9334, 0.8637], ["Ti", 0.6739, 0.1782, 0.6691], ["Ti", 0.5085, 0.1869, 0.9387], ["Zn", 0.0257, 0.3583, 0.8347], ["Zn", 0.2651, 0.7006, 0.8303], ["O", 0.3209, 0.6484, 0.9632], ["Ti", 0.0226, 0.9761, 0.8818], ["O", 0.6689, 0.8398, 0.9634], ["O", 0.9508, 0.9753, 0.7609], ["Zn", 0.6739, 0.6718, 0.6571], ["O", 0.173, 0.3455, 0.6408], ["N", 0.6734, 0.0127, 0.686], ["O", 0.0636, 0.7758, 0.7558], ["O", 0.3754, 0.6427, 0.8632], ["N", 0.3391, 0.1805, 0.6412], ["O", 0.1575, 0.3294, 0.9622], ["Ti", 0.2249, 0.3469, 0.7159], ["O", 0.8211, 0.2303, 0.8507], ["Zn", 0.3471, 0.5175, 0.6646], ["Zn", 0.8424, 0.483, 0.659], ["Zn", 0.1869, 0.6813, 0.6597], ["O", 0.8357, 0.1843, 0.6393], ["O", 0.738, 0.6125, 0.7378], ["N", 0.2092, 0.3017, 0.7604]]}, "structure_after_r2scan": {"lattice_angstrom": [[9.228, 5.328, 0.0], [-9.228, 5.328, 0.0], [0.0, 0.0, 45.409]], "sites_fractional": [["Si", 0.0043, 0.5009, 0.6029], ["Si", 0.1668, 0.8341, 0.6044], ["Si", 0.9975, 1.0, 0.6053], ["Si", 0.1683, 0.335, 0.604], ["Si", 0.3389, 0.6694, 0.6053], ["Si", 0.3334, 0.167, 0.6039], ["Si", 0.5022, 0.4967, 0.6021], ["Si", 0.6688, 0.8346, 0.6017], ["Si", 0.505, 0.0048, 0.604], ["Si", 0.6656, 0.3324, 0.6039], ["Si", 0.8362, 0.6654, 0.6036], ["Si", 0.8337, 0.1696, 0.6029], ["C", 0.1707, 0.6688, 0.5903], ["C", 0.3347, 0.0001, 0.5907], ["C", 0.1657, 0.1664, 0.5905], ["C", 0.336, 0.5012, 0.5903], ["C", 0.5018, 0.8356, 0.5899], ["C", 0.5004, 0.3315, 0.5889], ["C", 0.6693, 0.666, 0.5897], ["C", 0.8345, 0.0026, 0.5896], ["C", 0.6685, 0.1691, 0.5892], ["C", 0.8351, 0.4996, 0.5901], ["C", 0.0002, 0.8341, 0.5904], ["C", 0.0022, 0.334, 0.5896], ["Si", 0.1678, 0.6673, 0.5485], ["Si", 0.3335, 0.9998, 0.5486], ["Si", 0.1662, 0.1664, 0.5486], ["Si", 0.3335, 0.5002, 0.5484], ["Si", 0.4997, 0.8337, 0.5482], ["Si", 0.4998, 0.3325, 0.5478], ["Si", 0.6674, 0.6663, 0.5479], ["Si", 0.8339, 0.0008, 0.5481], ["Si", 0.6668, 0.167, 0.5479], ["Si", 0.8335, 0.4998, 0.5482], ["Si", 1.0, 0.8335, 0.5485], ["Si", 0.0004, 0.3332, 0.548], ["C", 0.1667, 0.5, 0.5343], ["C", 0.3333, 0.8333, 0.5343], ["C", 0.1667, 1.0, 0.5343], ["C", 0.3333, 0.3333, 0.5343], ["C", 0.5, 0.6667, 0.5343], ["C", 0.5, 0.1667, 0.5343], ["C", 0.6667, 0.5, 0.5343], ["C", 0.8333, 0.8333, 0.5343], ["C", 0.6667, 1.0, 0.5343], ["C", 0.8333, 0.3333, 0.5343], ["C", 0.0, 0.6667, 0.5343], ["C", 0.0, 0.1667, 0.5343], ["Si", 0.1667, 0.5, 0.4926], ["Si", 0.3333, 0.8333, 0.4926], ["Si", 0.1667, 1.0, 0.4926], ["Si", 0.3333, 0.3333, 0.4926], ["Si", 0.5, 0.6667, 0.4926], ["Si", 0.5, 0.1667, 0.4926], ["Si", 0.6667, 0.5, 0.4926], ["Si", 0.8333, 0.8333, 0.4926], ["Si", 0.6667, 1.0, 0.4926], ["Si", 0.8333, 0.3333, 0.4926], ["Si", 0.0, 0.6667, 0.4926], ["Si", 0.0, 0.1667, 0.4926], ["C", 0.1667, 0.6667, 0.4787], ["C", 0.3333, 0.0, 0.4787], ["C", 0.1667, 0.1667, 0.4787], ["C", 0.3333, 0.5, 0.4787], ["C", 0.5, 0.8333, 0.4787], ["C", 0.5, 0.3333, 0.4787], ["C", 0.6667, 0.6667, 0.4787], ["C", 0.8333, 0.0, 0.4787], ["C", 0.6667, 0.1667, 0.4787], ["C", 0.8333, 0.5, 0.4787], ["C", 0.0, 0.8333, 0.4787], ["C", 0.0, 0.3333, 0.4787], ["Si", 0.1667, 0.6667, 0.4371], ["Si", 0.3333, 0.0, 0.4371], ["Si", 0.1667, 0.1667, 0.4371], ["Si", 0.3333, 0.5, 0.4371], ["Si", 0.5, 0.8333, 0.4371], ["Si", 0.5, 0.3333, 0.4371], ["Si", 0.6667, 0.6667, 0.4371], ["Si", 0.8333, 0.0, 0.4371], ["Si", 0.6667, 0.1667, 0.4371], ["Si", 0.8333, 0.5, 0.4371], ["Si", 0.0, 0.8333, 0.4371], ["Si", 0.0, 0.3333, 0.4371], ["C", 1.0, 0.5, 0.4234], ["C", 0.1667, 0.8333, 0.4234], ["C", 0.0, 0.0, 0.4234], ["C", 0.1667, 0.3333, 0.4234], ["C", 0.3333, 0.6667, 0.4234], ["C", 0.3333, 0.1667, 0.4234], ["C", 0.5, 0.5, 0.4234], ["C", 0.6667, 0.8333, 0.4234], ["C", 0.5, 1.0, 0.4234], ["C", 0.6667, 0.3333, 0.4234], ["C", 0.8333, 0.6667, 0.4234], ["C", 0.8333, 0.1667, 0.4234], ["Si", 1.0, 0.5, 0.3817], ["Si", 0.1667, 0.8333, 0.3817], ["Si", 0.0, 0.0, 0.3817], ["Si", 0.1667, 0.3333, 0.3817], ["Si", 0.3333, 0.6667, 0.3817], ["Si", 0.3333, 0.1667, 0.3817], ["Si", 0.5, 0.5, 0.3817], ["Si", 0.6667, 0.8333, 0.3817], ["Si", 0.5, 1.0, 0.3817], ["Si", 0.6667, 0.3333, 0.3817], ["Si", 0.8333, 0.6667, 0.3817], ["Si", 0.8333, 0.1667, 0.3817], ["C", 0.1667, 0.6667, 0.3678], ["C", 0.3333, 0.0, 0.3678], ["C", 0.1667, 0.1667, 0.3678], ["C", 0.3333, 0.5, 0.3678], ["C", 0.5, 0.8333, 0.3678], ["C", 0.5, 0.3333, 0.3678], ["C", 0.6667, 0.6667, 0.3678], ["C", 0.8333, 0.0, 0.3678], ["C", 0.6667, 0.1667, 0.3678], ["C", 0.8333, 0.5, 0.3678], ["C", 0.0, 0.8333, 0.3678], ["C", 0.0, 0.3333, 0.3678], ["H", 0.1667, 0.6667, 0.3442], ["H", 0.3333, 0.0, 0.3442], ["H", 0.1667, 0.1667, 0.3442], ["H", 0.3333, 0.5, 0.3442], ["H", 0.5, 0.8333, 0.3442], ["H", 0.5, 0.3333, 0.3442], ["H", 0.6667, 0.6667, 0.3442], ["H", 0.8333, 0.0, 0.3442], ["H", 0.6667, 0.1667, 0.3442], ["H", 0.8333, 0.5, 0.3442], ["H", 0.0, 0.8333, 0.3442], ["H", 0.0, 0.3333, 0.3442], ["Si", 0.9949, 0.5015, 0.9992], ["Si", 0.1645, 0.8349, 0.0008], ["Si", 0.0004, 0.0009, 0.0005], ["Si", 0.1626, 0.3331, 0.9996], ["Si", 0.328, 0.6621, 0.9993], ["Si", 0.3328, 0.164, 0.0005], ["Si", 0.4945, 0.4972, 0.9995], ["Si", 0.6648, 0.8321, 0.0002], ["Si", 0.5009, 0.9986, 0.0001], ["Si", 0.6628, 0.3301, 0.0003], ["Si", 0.8304, 0.6663, 0.999], ["Si", 0.8328, 0.1659, 1.0], ["C", 0.164, 0.6668, 0.0132], ["C", 0.334, 0.9984, 0.014], ["C", 0.1662, 0.1677, 0.0136], ["C", 0.3292, 0.4975, 0.0139], ["C", 0.4971, 0.8303, 0.0131], ["C", 0.4979, 0.3328, 0.0138], ["C", 0.6633, 0.6648, 0.013], ["C", 0.8322, 0.9988, 0.0137], ["C", 0.6665, 0.1654, 0.014], ["C", 0.829, 0.4992, 0.0132], ["C", 0.9972, 0.833, 0.0141], ["C", 0.9976, 0.3346, 0.0131], ["Si", 0.1663, 0.6666, 0.0551], ["Si", 0.3336, 0.9996, 0.0555], ["Si", 0.1668, 0.1672, 0.0553], ["Si", 0.3323, 0.4992, 0.0553], ["Si", 0.4992, 0.8325, 0.0551], ["Si", 0.4995, 0.3334, 0.0553], ["Si", 0.666, 0.6661, 0.055], ["Si", 0.8331, 0.9995, 0.0554], ["Si", 0.6669, 0.1664, 0.0554], ["Si", 0.8325, 0.4999, 0.055], ["Si", 0.9992, 0.8331, 0.0554], ["Si", 0.9996, 0.3338, 0.0551], ["C", 0.1667, 0.5, 0.0692], ["C", 0.3333, 0.8333, 0.0692], ["C", 0.1667, 1.0, 0.0692], ["C", 0.3333, 0.3333, 0.0692], ["C", 0.5, 0.6667, 0.0692], ["C", 0.5, 0.1667, 0.0692], ["C", 0.6667, 0.5, 0.0692], ["C", 0.8333, 0.8333, 0.0692], ["C", 0.6667, 1.0, 0.0692], ["C", 0.8333, 0.3333, 0.0692], ["C", 0.0, 0.6667, 0.0692], ["C", 0.0, 0.1667, 0.0692], ["Si", 0.1667, 0.5, 0.1109], ["Si", 0.3333, 0.8333, 0.1109], ["Si", 0.1667, 1.0, 0.1109], ["Si", 0.3333, 0.3333, 0.1109], ["Si", 0.5, 0.6667, 0.1109], ["Si", 0.5, 0.1667, 0.1109], ["Si", 0.6667, 0.5, 0.1109], ["Si", 0.8333, 0.8333, 0.1109], ["Si", 0.6667, 1.0, 0.1109], ["Si", 0.8333, 0.3333, 0.1109], ["Si", 0.0, 0.6667, 0.1109], ["Si", 0.0, 0.1667, 0.1109], ["C", 0.1667, 0.6667, 0.1248], ["C", 0.3333, 0.0, 0.1248], ["C", 0.1667, 0.1667, 0.1248], ["C", 0.3333, 0.5, 0.1248], ["C", 0.5, 0.8333, 0.1248], ["C", 0.5, 0.3333, 0.1248], ["C", 0.6667, 0.6667, 0.1248], ["C", 0.8333, 0.0, 0.1248], ["C", 0.6667, 0.1667, 0.1248], ["C", 0.8333, 0.5, 0.1248], ["C", 0.0, 0.8333, 0.1248], ["C", 0.0, 0.3333, 0.1248], ["Si", 0.1667, 0.6667, 0.1664], ["Si", 0.3333, 0.0, 0.1664], ["Si", 0.1667, 0.1667, 0.1664], ["Si", 0.3333, 0.5, 0.1664], ["Si", 0.5, 0.8333, 0.1664], ["Si", 0.5, 0.3333, 0.1664], ["Si", 0.6667, 0.6667, 0.1664], ["Si", 0.8333, 0.0, 0.1664], ["Si", 0.6667, 0.1667, 0.1664], ["Si", 0.8333, 0.5, 0.1664], ["Si", 0.0, 0.8333, 0.1664], ["Si", 0.0, 0.3333, 0.1664], ["C", 1.0, 0.5, 0.1801], ["C", 0.1667, 0.8333, 0.1801], ["C", 0.0, 0.0, 0.1801], ["C", 0.1667, 0.3333, 0.1801], ["C", 0.3333, 0.6667, 0.1801], ["C", 0.3333, 0.1667, 0.1801], ["C", 0.5, 0.5, 0.1801], ["C", 0.6667, 0.8333, 0.1801], ["C", 0.5, 1.0, 0.1801], ["C", 0.6667, 0.3333, 0.1801], ["C", 0.8333, 0.6667, 0.1801], ["C", 0.8333, 0.1667, 0.1801], ["Si", 1.0, 0.5, 0.2218], ["Si", 0.1667, 0.8333, 0.2218], ["Si", 0.0, 0.0, 0.2218], ["Si", 0.1667, 0.3333, 0.2218], ["Si", 0.3333, 0.6667, 0.2218], ["Si", 0.3333, 0.1667, 0.2218], ["Si", 0.5, 0.5, 0.2218], ["Si", 0.6667, 0.8333, 0.2218], ["Si", 0.5, 1.0, 0.2218], ["Si", 0.6667, 0.3333, 0.2218], ["Si", 0.8333, 0.6667, 0.2218], ["Si", 0.8333, 0.1667, 0.2218], ["C", 0.1667, 0.6667, 0.2357], ["C", 0.3333, 0.0, 0.2357], ["C", 0.1667, 0.1667, 0.2357], ["C", 0.3333, 0.5, 0.2357], ["C", 0.5, 0.8333, 0.2357], ["C", 0.5, 0.3333, 0.2357], ["C", 0.6667, 0.6667, 0.2357], ["C", 0.8333, 0.0, 0.2357], ["C", 0.6667, 0.1667, 0.2357], ["C", 0.8333, 0.5, 0.2357], ["C", 0.0, 0.8333, 0.2357], ["C", 0.0, 0.3333, 0.2357], ["H", 0.1667, 0.6667, 0.2592], ["H", 0.3333, 0.0, 0.2592], ["H", 0.1667, 0.1667, 0.2592], ["H", 0.3333, 0.5, 0.2592], ["H", 0.5, 0.8333, 0.2592], ["H", 0.5, 0.3333, 0.2592], ["H", 0.6667, 0.6667, 0.2592], ["H", 0.8333, 0.0, 0.2592], ["H", 0.6667, 0.1667, 0.2592], ["H", 0.8333, 0.5, 0.2592], ["H", 0.0, 0.8333, 0.2592], ["H", 0.0, 0.3333, 0.2592], ["O", 0.0099, 0.5014, 0.6392], ["O", 0.0976, 0.6635, 0.6959], ["O", 0.5754, 0.5851, 0.8483], ["O", 0.9678, 0.0587, 0.8702], ["N", 0.0025, 0.8459, 0.9133], ["Ti", 0.4853, 0.3062, 0.6634], ["O", 0.9928, 0.4416, 0.7605], ["O", 0.3998, 0.3906, 0.6917], ["O", 0.4519, 0.384, 0.8069], ["O", 0.9812, 0.3161, 0.9127], ["O", 0.5161, 0.0059, 0.9636], ["Ti", 0.3124, 0.9783, 0.8344], ["N", 0.9875, 0.9971, 0.6435], ["O", 0.8213, 0.0045, 0.9204], ["Ti", 0.5634, 0.4347, 0.8825], ["O", 0.5765, 0.6029, 0.9043], ["Zn", 0.8451, 0.2541, 0.7637], ["Ti", 0.3784, 0.2818, 0.7738], ["Zn", 0.3352, 0.3185, 0.9428], ["O", 0.8197, 0.64, 0.7859], ["Ti", 0.1406, 0.8272, 0.717], ["O", 0.2155, 0.4892, 0.7237], ["O", 0.034, 0.5159, 0.8256], ["O", 0.7514, 0.3206, 0.8003], ["N", 0.6975, 0.0603, 0.7623], ["O", 0.6441, 0.3087, 0.9645], ["O", 0.9909, 0.512, 0.9633], ["O", 0.8347, 0.6567, 0.6415], ["Ti", 0.8568, 0.7332, 0.7484], ["Zn", 0.5139, 0.8375, 0.6628], ["O", 0.6788, 0.8261, 0.8077], ["N", 0.4934, 0.8136, 0.9128], ["Zn", 0.1876, 0.4509, 0.7696], ["Ti", 0.3725, 0.4657, 0.8318], ["O", 0.9087, 0.075, 0.8064], ["Zn", 0.1124, 0.1467, 0.7996], ["Zn", 0.022, 0.4776, 0.7173], ["O", 0.3269, 0.9949, 0.9178], ["O", 0.8663, 0.8189, 0.8462], ["Ti", 0.8154, 0.9771, 0.8429], ["O", 0.4734, 0.1917, 0.7582], ["O", 0.5116, 0.4895, 0.6387], ["N", 0.6373, 0.7608, 0.7481], ["Zn", 0.0306, 0.034, 0.7193], ["Zn", 0.1879, 0.2038, 0.8735], ["O", 0.8348, 0.6745, 0.9629], ["O", 0.2511, 0.0749, 0.7992], ["O", 0.2464, 0.8255, 0.8099], ["Zn", 0.7271, 0.6647, 0.8194], ["Zn", 0.2258, 0.9116, 0.7742], ["Zn", 0.6435, 0.9323, 0.726], ["Ti", 0.643, 0.9817, 0.934], ["Ti", 0.5254, 0.7065, 0.8778], ["Ti", 0.3208, 0.826, 0.903], ["O", 0.17, 0.3012, 0.835], ["Zn", 0.0031, 0.2989, 0.6676], ["O", 0.1573, 0.6648, 0.9136], ["O", 0.8385, 0.1577, 0.9638], ["O", 0.4803, 0.4934, 0.9634], ["Ti", 0.566, 0.5905, 0.7226], ["O", 0.2152, 0.0248, 0.706], ["N", 0.3279, 0.5634, 0.8004], ["Ti", 0.692, 0.253, 0.8379], ["O", 0.3267, 0.8611, 0.8639], ["O", 0.5262, 0.0179, 0.6399], ["Ti", 0.172, 0.9965, 0.938], ["N", 0.3492, 0.6726, 0.6437], ["O", 0.0101, 0.0103, 0.9638], ["N", 0.6998, 0.3735, 0.8686], ["Ti", 0.7747, 0.945, 0.777], ["Zn", 0.4938, 0.6618, 0.9422], ["Zn", 0.4101, 0.0887, 0.7214], ["O", 0.6721, 0.8303, 0.6378], ["O", 0.1545, 0.826, 0.6406], ["Zn", 0.8047, 0.295, 0.8938], ["O", 0.51, 0.0996, 0.8254], ["Zn", 0.8264, 0.0002, 0.6626], ["O", 0.3169, 0.89, 0.7381], ["O", 0.157, 0.8484, 0.9646], ["O", 0.9549, 0.8235, 0.7055], ["Zn", 0.9193, 0.5278, 0.7939], ["O", 0.4426, 0.4389, 0.7469], ["N", 0.0785, 0.2059, 0.6965], ["O", 0.6407, 0.1347, 0.9155], ["O", 0.1571, 0.1691, 0.9175], ["O", 0.188, 0.0108, 0.859], ["N", 0.3339, 0.151, 0.9627], ["Zn", 0.1652, 0.1498, 0.6628], ["Zn", 0.5741, 0.1252, 0.7821], ["Zn", 0.8427, 0.8366, 0.94], ["O", 0.539, 0.1955, 0.6904], ["Zn", 0.0006, 0.8401, 0.6621], ["O", 0.5554, 0.6757, 0.6881], ["Ti", 0.9822, 0.1755, 0.9348], ["O", 0.5003, 0.314, 0.9154], ["N", 0.6571, 0.3281, 0.6421], ["Zn", 0.1408, 0.5071, 0.9402], ["Zn", 0.4974, 0.6801, 0.7795], ["O", 0.3867, 0.34, 0.8662], ["O", 0.8653, 0.344, 0.6891], ["Zn", 0.0011, 0.6793, 0.9394], ["O", 0.6473, 0.8851, 0.8617], ["Ti", 0.6667, 0.1605, 0.6691], ["Ti", 0.5084, 0.1783, 0.9395], ["Zn", 0.0102, 0.336, 0.8364], ["Zn", 0.2411, 0.6522, 0.8265], ["O", 0.3211, 0.6475, 0.9633], ["Ti", 0.005, 0.9073, 0.8746], ["O", 0.6646, 0.834, 0.9633], ["O", 0.9231, 0.9362, 0.7562], ["Zn", 0.6732, 0.6678, 0.6579], ["O", 0.1704, 0.3425, 0.6405], ["N", 0.6709, 0.0007, 0.6873], ["O", 0.0446, 0.759, 0.7531], ["O", 0.3483, 0.6014, 0.8613], ["N", 0.3378, 0.1796, 0.6418], ["O", 0.1517, 0.3294, 0.9625], ["Ti", 0.2368, 0.3326, 0.7209], ["O", 0.8162, 0.1872, 0.8504], ["Zn", 0.3551, 0.5088, 0.6617], ["Zn", 0.8395, 0.4722, 0.6601], ["Zn", 0.1821, 0.6723, 0.6583], ["O", 0.8305, 0.1761, 0.6395], ["O", 0.7306, 0.5813, 0.7241], ["N", 0.187, 0.2501, 0.7612]]}, "definitions": "The barrier for holes is the channel's valence edge less the insulator's, and that for electrons is the insulator's conduction edge less the channel's. By our own rule, the glass's valence edge passes over one filled level for every 20 anions, which in oxides usually puts it 0.2 to 0.7 eV under the highest, and with nitrogen can put it further. Its conduction edge passes over up to as many empty levels that are spread over fewer than ten atoms.", "run_times": ["r²SCAN and HSE06 on the channel's crystal (8 atoms): 8 s on 16 vCPUs (Intel Xeon).", "melt, quench and vibrations of the glass with PET-MAD, 6 runs (125 atoms): 2,116 to 4,149 s each on 4 vCPUs (AMD EPYC).", "r²SCAN relaxation of the glass in the DFT code, 6 runs (125 atoms): 330 to 1,389 s each on 16 vCPUs (AMD EPYC, Intel Xeon).", "levels of the glass in the DFT code, once with HSE06 and twice with dielectric-dependent PBE0, 6 runs (125 atoms): 456 to 1,159 s each on 16 vCPUs (AMD EPYC, Intel Xeon).", "melt and quench of the insulator on the channel with PET-MAD, 10 runs (293 atoms): 778 to 2,453 s each on 16 vCPUs (AMD EPYC, Intel Xeon).", "r²SCAN relaxation of the stack in the DFT code, 10 runs (389 atoms): 245 to 793 s each on 16 vCPUs (AMD EPYC, Intel Xeon)."]}